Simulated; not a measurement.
{"subject": "A step of wet etching: the Si–C bond of Si(OH)₃–CH₃, attacked in water by HF₂⁻, with 2 further water molecules", "context": "The cluster is a free molecule that stands for one site of a low-k organosilicate, with no lattice to hold it. The etchant is met in buffered and dilute HF. Clusters and etchants are crossed systematically, so this needn't be a workable etch, and one step's rate isn't a film's etch rate.", "cluster_smiles": "O[Si:1](O)(O)[CH3:2]", "etchant_smiles": "[F-:3].F", "numbered_atoms": "1 is the centre, 2 leaves it, and 3 or an atom like it attacks. Protons on N, O, S and halogens are free to move, so the names are of the starting forms.", "total_charge": -1, "method": {"search": "A learned potential (OrbMol-v2), with a correction for the solvent that we fitted to DFT, searched at random for the complexes, intermediates and saddles, with protons passing directly or by way of the other molecules. It kept only paths on which the named etchant breaks the named bond, though a water may bind the centre too, and which leave the cluster's other bonds whole. So an attack by another of the molecules, on another bond or on a capping group may be faster. Most of that search ran on a quicker network that we taught to copy the potential, which then refined the lowest. All structures are closed shells, so no path by way of radicals, or of the solid's own electrons and holes, was searched.", "structures_and_vibrations": "B3LYP-D4 in PySCF, in a C-PCM continuum of water with SMD's radii (but at least 2 Å for metals), then converged the lowest candidates, followed each saddle downhill to both its ends by relaxations in short steps, and gave the vibrations, by differences of its forces. Its basis is def2-SVP on H to F, and def2-TZVP on heavier atoms without the main groups' f functions, with diffuse functions on N, chalcogens and halogens. Every structure, vibration and energy here is from DFT or beyond. ", "energies": "Final energies are single points by PySCF, in the def2-TZVPD basis with density fitting, in SMD's continuum of water at 25 °C, with SMD18's radii for Br and I and at least 2 Å for each metal. Elements past Kr have def2's scalar-relativistic core potentials, and there is no other relativity, no spin–orbit coupling and no counterpoise correction. The second continuum is C-PCM, with 1.2 times the van der Waals radii (1.32 Å for H, and at least 2.4 Å for metals) and no surface tensions. The values in a vacuum are on the same structures. There most ions with two or more negative charges don't bind their last electrons, which only the basis holds in. CCSD(T) is a composite estimate of its basis limit in a vacuum, with ωB97M-V's solvation energy added: Hartree–Fock in quadruple zeta, MP2's correlation extrapolated from triple and quadruple zeta (both by PySCF), and Psi4's DLPNO-CCSD(T) less its local MP2 in triple zeta, with its normal cut-offs, but for a tight one on pairs and looser ones on triples. The bases are jun-cc-pV(n+d)Z for H, B to F and Al to Cl, cc-pwCVnZ for the d block, and aug-cc-pwCVnZ less its highest diffuse shell for the heavier p block, with core potentials from Cu on. The d block's outer cores and the heavier p block's d shells are correlated, and other cores are frozen. On 14 small reactions of ours, the local approximation was 0.014 eV (0.6% of their mean size) from canonical CCSD(T) on average, and at most 0.04 eV (3%), and bound every complex a little too weakly.", "charges_and_bond_orders": "Charges, Wiberg's bond orders (both in intrinsic atomic orbitals) and frontier levels are ωB97M-V's in SMD. Atoms are numbered by their lines in that point's own structure, and angles are in degrees.", "free_energies": "A free energy adds to each method's energy the zero-point and thermal terms of a rigid rotor and harmonic oscillator, with Grimme's free-rotor entropy for soft modes, at 1 mol/L. Each state is the lowest arrangement that was found for it, with no symmetry number or entropy of conformers, so values are for one bond. Changes of conformer and of hydrogen bonds, the moves of protons away from an intermediate's centre or within the reactants' and products' complexes, and a metal's uptake of water are all taken to be fast.", "barriers_and_rates": "The barrier is the largest rise in free energy along the path, from the separate reactants, their complex, or any intermediate that is reached before that rise's top. B3LYP-D4, with estimated thermal terms, judges which minima off the path are so reached. But where such a minimum seemed deep enough to raise the barrier, and its way in lay within about 30 kJ/mol of that top, ωB97M-V at 25 °C settles it for all methods. Every method's barrier is along the path that is lowest by ωB97M-V, which needn't be its own lowest. Rates are Eyring's, with no tunnelling or recrossing. The continuum is that of pure water at 25 °C at every temperature, which is a rough stand-in for a hot or concentrated bath, and its own entropy is counted in the energy. Bringing molecules together costs a gas's entropy here, so a barrier from the separate reactants probably grows too fast with temperature, by roughly 15 kJ/mol in 100 K, and these rates give no reliable activation energy."}, "known_errors": "These calculations missed their check against measurements, in every method. On 31 measured rates of molecules in water, ωB97M-V's barriers are 13 kJ/mol (17%) off on average, which is over a hundredfold in rate. It orders 49 of 53 clearly different pairs of molecules' rates rightly, but its differences are about as far off as the measured ones are large. Against 19 etch rates of Si, Ge and their compounds, each taken as one site's barrier, it's 27 kJ/mol (30%) off, and orders only 16 of 21 clear pairs rightly, so it doesn't predict selectivities. Its 22 activation energies are 30 kJ/mol (51%) too low on average. No molecule tested an oxidation, fluoride's attack on Si, or any bond of Si or Ge but Si–O, and nothing tested HfO₂, ZrO₂, a low-k film or any III–V compound but AlN. In our own tests, three new searches in place of the one, with an earlier and less thorough way of following them up, moved 102 barriers by 4 kJ/mol (6%) on average, 13 of them by over 10, and by at most 26. Converging and vibrating the structures again in a triple-zeta basis on every atom moved 21 smaller cases' barriers by 1.2 kJ/mol (1.4%) on average, and by at most 4. The forces leave out the grid's response. Adding it, on a finer grid, moved 34 structures' free energies by 0.3 kJ/mol on average (0.4% of a typical barrier), and by at most 3.", "separate_reactants": {"about": "The zero of every level is the cluster alone at 1 mol/L, and the etchant together with its waters at 1 mol/L, each in the continuum. The etchant's waters are arranged as in a further search, for forms with fewer hydrogen bonds, whose softer vibrations lower the free energy. ", "cluster": {"centre": "Si2", "centre's_charge": 1.86, "centre's_neighbours": [{"atoms": "Si2–C1", "group": "CH₃, which leaves", "length_ang": 1.842, "bond_order": 0.79, "charge": -0.95}, {"atoms": "Si2–O3", "group": "OH", "length_ang": 1.65, "bond_order": 0.74, "charge": -0.92, "hydrogen_bonds_accepted": 0, "angle_from_the_leaving_atom": 114}, {"atoms": "Si2–O4", "group": "OH", "length_ang": 1.65, "bond_order": 0.74, "charge": -0.92, "hydrogen_bonds_accepted": 0, "angle_from_the_leaving_atom": 114}, {"atoms": "Si2–O5", "group": "OH", "length_ang": 1.651, "bond_order": 0.75, "charge": -0.92, "hydrogen_bonds_accepted": 0, "angle_from_the_leaving_atom": 106}], "highest_filled_eV": -11.13, "lowest_empty_eV": 0.699}, "etchant_with_its_waters": {"molecules": "HF₂⁻ + 2 H₂O", "highest_filled_eV": -11.267, "imaginary_modes_counted_as_real_per_cm": ["16i", "4i"]}}, "mechanism": "associative: the centre takes a new group, and the bond breaks afterwards", "lowest_path_found": [{"point": "the reactants' complex", "molecules": "SiCH₆O₃ + HF₂⁻ + 2 H₂O", "free_energy_at_25_C_kJ_per_mol": {"ωB97M-V": 15.5, "PBE0-D3(BJ)": 11.6, "r²SCAN-D4": 6.1, "LC-ωPBE-D3(BJ)": 20.2, "CCSD(T)": 18.9, "ωB97M-V in C-PCM": 12.1}, "energy_without_thermal_terms_by_ωB97M-V_kJ_per_mol": -55.4, "centre": "Si2", "centre's_charge": 1.82, "centre's_neighbours": [{"atoms": "Si2–C5", "group": "CH₃, which leaves", "length_ang": 1.844, "bond_order": 0.81, "charge": -0.94}, {"atoms": "Si2–O1", "group": "OH", "length_ang": 1.647, "bond_order": 0.76, "charge": -0.95, "hydrogen_bonds_accepted": 0, "angle_from_the_leaving_atom": 109}, {"atoms": "Si2–O3", "group": "OH", "length_ang": 1.648, "bond_order": 0.76, "charge": -0.95, "hydrogen_bonds_accepted": 0, "angle_from_the_leaving_atom": 109}, {"atoms": "Si2–O4", "group": "OH", "length_ang": 1.653, "bond_order": 0.74, "charge": -0.95, "hydrogen_bonds_accepted": 0, "angle_from_the_leaving_atom": 108}]}, {"point": "saddle 1", "what": "Between the two ends of its descents, Si2–F6 forms.", "unstable_mode_per_cm": "150i", "that_mode_mostly_changes": ["Si2–F6"], "free_energy_at_25_C_kJ_per_mol": {"ωB97M-V": 63.4, "PBE0-D3(BJ)": 68.6, "r²SCAN-D4": 60.8, "LC-ωPBE-D3(BJ)": 71.2, "CCSD(T)": 67.0, "ωB97M-V in C-PCM": 64.1}, "energy_without_thermal_terms_by_ωB97M-V_kJ_per_mol": -3.1, "centre": "Si2", "centre's_charge": 1.82, "centre's_neighbours": [{"atoms": "Si2–C5", "group": "CH₃, which leaves", "length_ang": 1.857, "bond_order": 0.79, "charge": -0.93}, {"atoms": "Si2–O1", "group": "OH", "length_ang": 1.727, "bond_order": 0.59, "charge": -0.85, "hydrogen_bonds_accepted": 1, "angle_from_the_leaving_atom": 99}, {"atoms": "Si2–O3", "group": "OH", "length_ang": 1.655, "bond_order": 0.75, "charge": -0.93, "hydrogen_bonds_accepted": 0, "angle_from_the_leaving_atom": 119}, {"atoms": "Si2–O4", "group": "OH", "length_ang": 1.666, "bond_order": 0.73, "charge": -0.93, "hydrogen_bonds_accepted": 0, "angle_from_the_leaving_atom": 120}, {"atoms": "Si2–F6", "group": "F", "length_ang": 2.232, "bond_order": 0.2, "charge": -0.67, "hydrogen_bonds_accepted": 2, "angle_from_the_leaving_atom": 84}], "other_imaginary_modes_counted_as_real_per_cm": ["9i"]}, {"point": "intermediate 1", "what": "an adduct", "molecules": "SiCH₆O₃F⁻ + HF + 2 H₂O", "free_energy_at_25_C_kJ_per_mol": {"ωB97M-V": 52.2, "PBE0-D3(BJ)": 55.5, "r²SCAN-D4": 45.7, "LC-ωPBE-D3(BJ)": 60.0, "CCSD(T)": 54.7, "ωB97M-V in C-PCM": 48.5}, "energy_without_thermal_terms_by_ωB97M-V_kJ_per_mol": -25.2, "centre": "Si2", "centre's_charge": 1.82, "centre's_neighbours": [{"atoms": "Si2–C5", "group": "CH₃, which leaves", "length_ang": 1.873, "bond_order": 0.77, "charge": -0.93}, {"atoms": "Si2–O1", "group": "OH", "length_ang": 1.695, "bond_order": 0.68, "charge": -0.89, "hydrogen_bonds_accepted": 1, "angle_from_the_leaving_atom": 119}, {"atoms": "Si2–O3", "group": "OH", "length_ang": 1.694, "bond_order": 0.68, "charge": -0.89, "hydrogen_bonds_accepted": 1, "angle_from_the_leaving_atom": 121}, {"atoms": "Si2–O4", "group": "OH", "length_ang": 1.831, "bond_order": 0.46, "charge": -0.81, "hydrogen_bonds_accepted": 1, "angle_from_the_leaving_atom": 93}, {"atoms": "Si2–F7", "group": "F", "length_ang": 1.76, "bond_order": 0.46, "charge": -0.67, "hydrogen_bonds_accepted": 0, "angle_from_the_leaving_atom": 94}]}, {"point": "saddle 2", "what": "Between the two ends of its descents, Si2–C5 breaks and H16 moves from F6 to C5.", "unstable_mode_per_cm": "1075i", "that_mode_mostly_changes": ["F6–H16", "C5–H16"], "free_energy_at_25_C_kJ_per_mol": {"ωB97M-V": 159.0, "PBE0-D3(BJ)": 162.9, "r²SCAN-D4": 144.6, "LC-ωPBE-D3(BJ)": 170.7, "CCSD(T)": 165.9, "ωB97M-V in C-PCM": 163.0}, "energy_without_thermal_terms_by_ωB97M-V_kJ_per_mol": 90.1, "centre": "Si2", "centre's_charge": 1.88, "centre's_neighbours": [{"atoms": "Si2–C5", "group": "CH₃, which leaves", "length_ang": 2.245, "bond_order": 0.36, "charge": -0.95}, {"atoms": "Si2–O1", "group": "OH", "length_ang": 1.67, "bond_order": 0.71, "charge": -0.92, "hydrogen_bonds_accepted": 0, "angle_from_the_leaving_atom": 87}, {"atoms": "Si2–O3", "group": "OH", "length_ang": 1.666, "bond_order": 0.72, "charge": -0.91, "hydrogen_bonds_accepted": 0, "angle_from_the_leaving_atom": 86}, {"atoms": "Si2–O4", "group": "OH", "length_ang": 1.674, "bond_order": 0.69, "charge": -0.88, "hydrogen_bonds_accepted": 1, "angle_from_the_leaving_atom": 93}, {"atoms": "Si2–F7", "group": "F", "length_ang": 1.695, "bond_order": 0.51, "charge": -0.65, "hydrogen_bonds_accepted": 0, "angle_from_the_leaving_atom": 176}], "other_changing_bonds": [{"atoms": "C5–H16", "length_ang": 1.415, "bond_order": 0.38}, {"atoms": "F6–H16", "length_ang": 1.16, "bond_order": 0.4}]}, {"point": "the products' complex", "molecules": "SiH₃O₃F + CH₄ + F⁻ + 2 H₂O", "free_energy_at_25_C_kJ_per_mol": {"ωB97M-V": -81.5, "PBE0-D3(BJ)": -76.4, "r²SCAN-D4": -92.2, "LC-ωPBE-D3(BJ)": -72.4, "CCSD(T)": -83.6, "ωB97M-V in C-PCM": -81.6}, "energy_without_thermal_terms_by_ωB97M-V_kJ_per_mol": -142.8, "centre": "Si2", "centre's_charge": 1.99, "centre's_neighbours": [{"atoms": "Si2–C5", "group": "CH₄, which leaves", "length_ang": 3.742, "bond_order": 0, "charge": -0.68}, {"atoms": "Si2–O1", "group": "OH", "length_ang": 1.618, "bond_order": 0.79, "charge": -0.95, "hydrogen_bonds_accepted": 0}, {"atoms": "Si2–O3", "group": "OH", "length_ang": 1.634, "bond_order": 0.75, "charge": -0.92, "hydrogen_bonds_accepted": 0}, {"atoms": "Si2–O4", "group": "OH", "length_ang": 1.609, "bond_order": 0.82, "charge": -0.96, "hydrogen_bonds_accepted": 0}, {"atoms": "Si2–F7", "group": "F", "length_ang": 1.618, "bond_order": 0.6, "charge": -0.6, "hydrogen_bonds_accepted": 0}]}], "barrier": {"at_25_C_kJ_per_mol": {"ωB97M-V": 159.0, "PBE0-D3(BJ)": 162.9, "r²SCAN-D4": 144.6, "LC-ωPBE-D3(BJ)": 170.7, "CCSD(T)": 165.9, "ωB97M-V in C-PCM": 163.0}, "range_over_the_methods_kJ_per_mol": 26.1, "that_range_as_percent_of_ωB97M-V's_barrier": 16, "by_ωB97M-V_it_runs": "from the separate reactants to saddle 2", "its_parts_by_ωB97M-V_kJ_per_mol": {"energy_in_a_vacuum": 45.6, "the_continuum": 44.4, "zero_point_energy": 7.6, "thermal_enthalpy": -4.4, "minus_T_times_entropy": 65.7}, "the_same_rise_by_the_structures'_B3LYP-D4_kJ_per_mol": 189.6}, "rates": [{"celsius": 25, "barrier_by_ωB97M-V_kJ_per_mol": 159.0, "log10_of_the_rate_per_second_with_1_mol_per_L_of_etchant": {"ωB97M-V": -15.1, "PBE0-D3(BJ)": -15.7, "r²SCAN-D4": -12.5, "LC-ωPBE-D3(BJ)": -17.1, "CCSD(T)": -16.3, "ωB97M-V in C-PCM": -15.8}, "log10_of_the_dilute_rate_constant_from_the_separate_reactants_by_ωB97M-V_L_per_mol_s": -15.1}, {"celsius": 80, "barrier_by_ωB97M-V_kJ_per_mol": 170.8, "log10_of_the_rate_per_second_with_1_mol_per_L_of_etchant": {"ωB97M-V": -12.4, "PBE0-D3(BJ)": -13.0, "r²SCAN-D4": -10.3, "LC-ωPBE-D3(BJ)": -14.1, "CCSD(T)": -13.4, "ωB97M-V in C-PCM": -13.0}}], "another_path": {"mechanism": "direct: no adduct of the new group was found to lie on the path", "points": ["the reactants' complex", {"point": "saddle 3", "what": "Between the two ends of its descents, Si2–F6 forms, Si2–C5 breaks and H16 moves from F6 to C5.", "unstable_mode_per_cm": "1067i", "that_mode_mostly_changes": ["C5–H16", "F6–H16"], "free_energy_at_25_C_kJ_per_mol": {"ωB97M-V": 170.6, "PBE0-D3(BJ)": 172.8, "r²SCAN-D4": 154.8, "LC-ωPBE-D3(BJ)": 178.1, "CCSD(T)": 176.8, "ωB97M-V in C-PCM": 177.1}, "energy_without_thermal_terms_by_ωB97M-V_kJ_per_mol": 106.9, "centre": "Si2", "centre's_charge": 1.89, "centre's_neighbours": [{"atoms": "Si2–C5", "group": "CH₄, which leaves", "length_ang": 2.097, "bond_order": 0.41, "charge": -0.89}, {"atoms": "Si2–O1", "group": "OH", "length_ang": 1.677, "bond_order": 0.7, "charge": -0.92, "hydrogen_bonds_accepted": 0, "angle_from_the_leaving_atom": 111}, {"atoms": "Si2–O3", "group": "OH", "length_ang": 1.713, "bond_order": 0.62, "charge": -0.95, "hydrogen_bonds_accepted": 0, "angle_from_the_leaving_atom": 89}, {"atoms": "Si2–O4", "group": "OH", "length_ang": 1.681, "bond_order": 0.69, "charge": -0.88, "hydrogen_bonds_accepted": 1, "angle_from_the_leaving_atom": 132}, {"atoms": "Si2–F6", "group": "F", "length_ang": 1.703, "bond_order": 0.5, "charge": -0.64, "hydrogen_bonds_accepted": 0, "angle_from_the_leaving_atom": 84}], "other_changing_bonds": [{"atoms": "C5–H16", "length_ang": 1.331, "bond_order": 0.45}, {"atoms": "F6–H16", "length_ang": 2.57, "bond_order": 0}]}, "the products' complex"], "barrier_at_25_C_kJ_per_mol": {"ωB97M-V": 170.6, "PBE0-D3(BJ)": 172.8, "r²SCAN-D4": 154.8, "LC-ωPBE-D3(BJ)": 178.1, "CCSD(T)": 176.8, "ωB97M-V in C-PCM": 177.1}}, "net_reaction": {"about": "That bond's reaction with the neutral reagent, between separate molecules in the continuum with no explicit water, each at 1 mol/L but for water, which is pure. Against eight measured equilibria, ωB97M-V's net reactions are 28 kJ/mol (109%) too favourable for the four in which HF replaces a borate's OH, and 6 (47%) off on average for the rest. Against the NBS tables (Wagman et al., J. Phys. Chem. Ref. Data 11, Suppl. 2, 1982), ωB97M-V in SMD hydrates a lone HF 14 kJ/mol (43%) too weakly, and a water 4 kJ/mol (16%) too strongly, which by itself makes the side with HF too high.", "smiles": "C[Si](O)(O)O + F >> C + O[Si](O)(O)F", "free_energy_at_25_C_kJ_per_mol": {"ωB97M-V": -133.4, "PBE0-D3(BJ)": -126.5, "r²SCAN-D4": -139.9, "LC-ωPBE-D3(BJ)": -127.5, "CCSD(T)": -135.2, "ωB97M-V in C-PCM": -139.3}, "energy_without_thermal_terms_by_ωB97M-V_kJ_per_mol": -130.0}, "other_saddles_or_held_points": {"about": "These are the structures' own B3LYP-D4 energies, with no thermal terms, above the reactants' complex. None is on the paths above.", "list": [{"between": ["the reactants' complex", "an adduct"], "is_a_saddle": true, "energy_kJ_per_mol": 72.0, "changing_bonds_ang": ["O–H 1.42", "Si–F 2.32", "F–H 1.01"]}, {"between": ["the reactants' complex", "an adduct"], "is_a_saddle": true, "energy_kJ_per_mol": 88.5, "changing_bonds_ang": ["Si–O 2.22", "F–H 1.06", "F–H 1.25"]}, {"between": ["intermediate 1", "an adduct"], "is_a_saddle": true, "energy_kJ_per_mol": 91.7, "changing_bonds_ang": ["O–H 2.00", "F–H 0.96"]}, {"between": ["the products' complex", "an intermediate with the bond broken and nothing in its place"], "is_a_saddle": false, "energy_kJ_per_mol": 148.6, "changing_bonds_ang": ["Si–F 3.28"]}, {"between": ["the reactants' complex", "an intermediate with the bond broken and nothing in its place"], "is_a_saddle": true, "energy_kJ_per_mol": 184.1, "changing_bonds_ang": ["O–H 1.03", "Si–C 2.03", "O–H 1.03", "C–H 1.25", "F–H 1.43", "F–H 1.43", "O–H 1.50"]}]}, "starts_in_the_search": 7705, "doubts": ["Some of these results are doubtful; see the notes after them."], "series": ["Si–CH₃, with OH or F on the centre, in which what changes is the number of F groups on the centre", "Si–CH₃, with OH or OSiH₃ on the centre, in which what changes is the number of OSiH₃ groups on the centre", "Si–CH₃, with OH or CH₃ on the centre, in which what changes is the number of CH₃ groups on the centre", "Si(OH)₃ bound to an organic group, in which what changes is the group that leaves", "Si(OH)₃ bound to a bridging C, in which what changes is the group that leaves", "Si(OH)₃–CH₃ with each etchant"], "structures_ang": {"the separate cluster": ["C -1.303 -0.130 0.599", "Si 0.368 -0.042 -0.171", "O 1.531 -0.867 0.659", "O 0.465 -0.794 -1.636", "O 0.737 1.563 -0.290", "H -1.301 0.343 1.595", "H -1.620 -1.178 0.714", "H -2.048 0.391 -0.025", "H 1.711 -0.606 1.575", "H -0.128 -0.497 -2.342", "H 1.587 1.818 -0.679"], "the reactants' complex": ["O -1.022 -0.184 -1.295", "Si -1.193 -0.686 0.265", "O -1.109 0.600 1.292", "O -0.019 -1.786 0.645", "C -2.834 -1.505 0.450", "F 2.720 1.062 0.030", "F 2.404 -0.814 1.326", "O 1.457 0.401 -2.223", "O 0.633 2.585 0.685", "H -0.112 0.017 -1.638", "H -0.490 1.344 1.069", "H 2.569 0.059 0.733", "H -3.643 -0.844 0.100", "H -3.029 -1.758 1.504", "H -2.875 -2.437 -0.138", "H 0.869 -1.452 0.905", "H 1.890 -0.384 -2.590", "H 1.989 0.639 -1.425", "H 0.353 3.058 -0.113", "H 1.443 2.086 0.416"], "saddle 1": ["O 2.363 0.478 0.712", "Si 0.799 -0.130 0.304", "O 1.311 -1.302 -0.746", "O 0.396 -0.636 1.839", "C 0.053 1.423 -0.390", "F -1.233 -0.979 -0.056", "F 2.913 2.737 1.454", "O -0.872 -2.817 -1.812", "O -3.328 0.501 0.477", "H 2.967 -0.152 1.134", "H 0.634 -1.864 -1.173", "H -0.477 -1.060 1.840", "H 0.830 2.172 -0.606", "H -0.655 1.864 0.330", "H -0.500 1.215 -1.316", "H 2.677 1.813 1.152", "H -1.135 -2.503 -2.689", "H -1.208 -2.130 -1.175", "H -2.526 -0.046 0.270", "H -3.008 1.415 0.452"], "intermediate 1": ["O 0.367 -1.409 0.935", "Si 1.046 -0.097 0.102", "O 0.357 1.443 0.240", "O -0.161 -0.380 -1.244", "C 2.509 -0.411 -1.025", "F -2.240 0.559 -1.834", "F 2.058 0.259 1.498", "O -2.389 1.610 0.686", "O -2.320 -1.045 1.693", "H 0.818 -1.583 1.775", "H 0.798 1.974 0.919", "H -0.132 -1.276 -1.609", "H 3.452 -0.546 -0.477", "H 2.339 -1.300 -1.655", "H 2.631 0.445 -1.711", "H -1.275 0.134 -1.541", "H -2.609 1.334 -0.227", "H -1.406 1.637 0.645", "H -2.446 -0.113 1.410", "H -1.396 -1.236 1.421"], "saddle 2": ["O 0.459 1.523 0.364", "Si 1.103 -0.005 0.568", "O 2.152 -0.292 1.831", "O 0.681 -1.320 -0.378", "C -0.540 -0.381 2.051", "F -1.939 -0.222 -0.080", "F 2.407 0.317 -0.467", "O 0.458 -0.664 -3.121", "O -1.605 1.103 -2.373", "H 0.984 2.071 -0.239", "H 1.761 -0.522 2.683", "H -0.172 -1.730 -0.179", "H -0.225 -1.378 2.398", "H -1.624 -0.345 2.275", "H -0.137 0.396 2.718", "H -1.186 -0.224 0.802", "H -0.254 -0.002 -2.983", "H 0.642 -0.970 -2.208", "H -1.246 1.979 -2.169", "H -1.719 0.667 -1.495"], "the products' complex": ["O 2.006 0.380 0.557", "Si 1.833 -1.180 0.161", "O 1.699 -2.118 1.492", "O 0.672 -1.477 -0.913", "C -1.341 -0.061 1.798", "F -0.394 0.323 -2.271", "F 3.239 -1.704 -0.443", "O 0.843 2.187 -0.999", "O -2.912 0.473 -1.553", "H 1.609 1.095 -0.023", "H 0.915 -2.008 2.051", "H 0.242 -0.743 -1.479", "H -2.276 0.249 2.288", "H -0.520 -0.044 2.529", "H -1.456 -1.080 1.400", "H -1.109 0.628 0.974", "H 0.337 1.542 -1.574", "H 1.462 2.636 -1.594", "H -1.956 0.415 -1.818", "H -2.893 0.490 -0.585"], "saddle 3": ["O -2.860 0.411 1.041", "Si -1.451 0.232 0.150", "O -1.629 -1.458 -0.066", "O -1.542 0.512 -1.506", "C 0.179 -0.143 1.414", "F -1.002 1.861 0.366", "F 1.444 -0.153 -0.769", "O 3.679 -1.424 0.005", "O 0.729 1.691 -2.635", "H -3.015 1.311 1.362", "H -1.701 -1.984 0.742", "H -1.724 -0.290 -2.016", "H 0.574 -1.153 1.596", "H -0.691 -0.068 2.093", "H 0.863 0.637 1.779", "H 0.645 -0.101 0.167", "H 3.620 -1.476 0.971", "H 2.856 -0.955 -0.268", "H -0.192 1.458 -2.392", "H 1.219 1.090 -2.036"]}, "notes_on_the_results": {"doubts": ["The structures' own method gives a barrier 31 kJ/mol higher, so ωB97M-V's own saddle may lie elsewhere."]}, "run_times": ["search by a learned potential (OrbMol-v2) plus a model of solvation, 3 runs (9 to 20 atoms): 84 to 1,387 s each on 16 vCPUs (AMD EPYC).", "convergence of saddles, with the descents to their ends, by B3LYP-D4 in C-PCM water, in PySCF, 14 runs (20 atoms): 50 to 735 s each on 8 vCPUs (AMD EPYC, Intel Xeon).", "relaxation of the lowest candidates by B3LYP-D4 in C-PCM water, in PySCF, 3 runs (20 atoms): 139 to 250 s each on 8 vCPUs (AMD EPYC, Intel Xeon).", "vibrations by B3LYP-D4 in C-PCM water, in PySCF, 7 runs (20 atoms): 269 to 406 s each on 16 vCPUs (AMD EPYC, Intel Xeon).", "def2-TZVPD single points in PySCF, in four functionals in SMD water, and in ωB97M-V also in C-PCM and a vacuum, 13 runs (2 to 20 atoms): 11 to 686 s each on 4 vCPUs (AMD EPYC, Intel Xeon).", "relaxation of the lowest candidates by B3LYP-D4 in C-PCM water, in PySCF, 5 runs (2 to 11 atoms): 12 to 82 s each on 4 vCPUs (AMD EPYC).", "vibrations by B3LYP-D4 in C-PCM water, in PySCF, 5 runs (2 to 11 atoms): 7 to 157 s each on 4 vCPUs (AMD EPYC).", "search by a learned potential (OrbMol-v2) plus a model of solvation, 3 runs (2 to 8 atoms): 11 to 142 s each on 4 vCPUs (AMD EPYC)."]}